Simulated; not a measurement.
{"material": "amorphous SiO₂/largely crystalline HfO₂ with an oxide layer of Al, at 3.6×10¹⁴ cations/cm²", "family": "thinner and thicker dipole layers between amorphous silica and largely crystalline hafnia", "design": {"dopant": "Al", "codopant": null, "share": 50, "cations": 4}, "added_cations_1e14_per_cm2": {"Al": 3.63}, "method": "Learned potentials made this structure. NEP89 quenched the two films, and PET-MAD relaxed them, and then, with every mass set to 25 u, melted the middle of the stack at 5000 K, held it at 3200 K for 4.5 ps, cooled it to 1400 K in 9 ps and then to 100 K, and relaxed it. r²SCAN at 500 eV (PAW, Γ point, dipole correction) then relaxed it for up to 12 steps, towards 0.12 eV/Å. Atoms tagged 0 stayed where the potentials put them, and those tagged 2 moved as one body. The undoped stacks' and crystalline oxides' values were calculated beforehand in the DFT code, with the same PAW files. A threshold shift is the vacuum step of a blank, which is the same stack with a layer of HfO₂, less this stack's. The blank's layer has as many cations as this one. What HSE06 adds to the blank is taken from a blank with eight. No cell was tested for whether bonds still join the silica to the hafnia.", "check_against_measurements": "At this dose the method failed its check. With La, Al and Y, mean shifts from the blank were 0.165 V off, where predicting no shift gives 0.166, though the three came out in the measured order. From the stack with no layer, which wasn't the check's zero, they were 0.05 V off. The measured values were interpolated or scaled from other doses, and the other elements and quantities are unchecked at this one. Measured with Al alone, in other stacks: +40 mV for each 10¹⁴/cm² (Suarez-Segovia et al., IEEE Electron Device Letters), and +0.12 V for 0.56 nm of its oxide (Zheng et al., IEEE Transactions on Electron Devices, 2022).", "limits": "There is no silicon channel, gate metal or fixed charge, and the layer was put at the interface by hand. The potentials have no explicit long-range electrostatics. PET-MAD's energies favour large dipoles more than r²SCAN's do, so it probably exaggerates differences between layers. The slab's free faces can set its gap. The melt's height is fixed by an assumed volume for each oxide, which the added thickness mostly repeats.", "note": "This is one small glass. Its step scatters from glass to glass by 0.6 to 1.2 V, depending on the layer, so only the mean of many is a prediction. A state's shares are as the DFT code divides it among the atoms, and another division would give other shares.", "zero_of_the_shifts": "The blank only adds HfO₂ to HfO₂, which should shift nothing, yet its vacuum step lies 0.21 ± 0.05 V from that of the stack with no layer, for an unknown cause. So the zero of these shifts is unsure by about that much, and those from the blank were mostly more negative than the measured ones.", "threshold_shift_of_all_cells_V": {"mean": 0.254, "standard_error": 0.081, "cells": 128, "mean_from_the_stack_with_no_layer": 0.468}, "r2SCAN": {"vacuum_step_hafnia_less_silica_eV": -2.945, "slab_gap_eV": 3.541, "highest_filled_state_shares": {"O": 0.95, "Si": 0.02, "Hf": 0.0, "Al": 0.02}, "lowest_empty_state_shares": {"O": 0.39, "Si": 0.0, "Hf": 0.61, "Al": 0.0}, "threshold_shift_V": 1.332, "largest_force_left_eV_per_angstrom": 0.059, "dopants": {"Al": {"effective_coordination_number": 4.04, "oxygen_bond_angstrom": 1.793, "share_of_its_oxygens_on_Si": 0.4, "share_of_its_oxygens_on_Hf": 0.67}}, "Si_O_Si_bridges": 43, "oxygens_on_one_Si": 10, "O_O_bonds": 0}, "structure_from_the_learned_potentials": {"cell_angstrom": [10.5, 10.5, 28.0], "elements": "O O O O O O Si O O O O Si O Si O O O O O O Si Si O O O Si O O Si Si O O Si O O O Si Si O O O Si O Si O Si O O O O O Si Si Si O O Si Si O Si O Si O Si O O O Si O O O Si O Hf Hf O O Hf O Hf Hf O O Hf O O Hf O O O O O Hf Hf Hf O O O O O O Hf O Hf O O O Hf O Hf O Hf Hf Hf O O Hf O O O O O O Hf O O O O O O O O Hf O O O Hf Hf O O Hf Hf O O Al O O O Al O O Al Al O", "tags": "0111001010010010101010111001010000101100101101000110011100100100110111011222112211222222211111112221222212221112211111212111122211211221212221111111111111", "positions_angstrom": [[5.513, 0.102, 5.803], [9.59, 0.562, 9.968], [10.474, 6.278, 14.121], [6.663, 7.111, 10.337], [1.048, 9.253, 6.566], [4.401, 6.578, 8.691], [4.311, 3.786, 9.932], [0.268, 1.223, 5.762], [5.464, 0.866, 12.718], [9.171, 1.807, 7.748], [7.974, 6.078, 5.634], [5.226, 2.459, 12.573], [6.774, 4.021, 6.612], [9.333, 6.546, 8.375], [8.052, 0.538, 12.152], [2.059, 8.61, 8.88], [8.777, 8.782, 11.075], [5.366, 3.629, 8.694], [9.288, 6.572, 9.954], [2.837, 3.448, 9.254], [5.311, 7.603, 9.609], [8.251, 4.642, 6.412], [4.016, 5.119, 10.89], [8.219, 6.36, 12.264], [6.644, 3.181, 13.007], [6.03, 10.327, 8.817], [4.247, 4.987, 6.649], [6.293, 0.047, 10.372], [10.263, 1.562, 8.9], [2.611, 8.411, 10.438], [8.074, 7.434, 7.821], [4.642, 2.486, 6.395], [9.298, 1.867, 6.128], [9.106, 3.44, 5.69], [0.057, 10.493, 12.303], [2.879, 0.58, 6.302], [6.553, 10.45, 11.975], [2.625, 5.593, 11.643], [4.71, 0.629, 8.276], [7.489, 8.835, 5.707], [2.119, 0.902, 13.598], [4.408, 0.924, 6.686], [2.056, 6.992, 11.042], [1.605, 0.46, 12.139], [7.22, 0.104, 7.763], [7.062, 3.74, 14.448], [5.75, 8.758, 8.58], [9.016, 5.047, 7.802], [2.831, 7.26, 6.746], [1.821, 1.746, 11.145], [2.275, 9.682, 11.375], [1.318, 0.357, 6.682], [1.547, 7.996, 7.473], [1.616, 3.133, 10.334], [2.763, 5.707, 13.29], [1.553, 4.392, 11.363], [7.268, 7.373, 6.387], [4.265, 6.544, 7.069], [6.5, 8.976, 12.617], [5.257, 3.793, 7.081], [1.049, 0.831, 8.219], [6.427, 8.165, 14.029], [5.643, 7.14, 6.427], [7.098, 10.354, 6.152], [4.889, 2.738, 11.019], [4.226, 8.274, 10.599], [0.276, 7.023, 7.755], [9.267, 10.306, 11.363], [5.694, 4.496, 15.026], [0.225, 2.974, 9.536], [8.124, 0.929, 5.49], [8.19, 7.242, 10.962], [2.191, 1.942, 18.562], [0.382, 1.892, 22.079], [0.383, 7.146, 22.078], [5.635, 3.045, 22.501], [0.154, 2.328, 17.025], [5.735, 3.654, 16.977], [9.136, 8.296, 22.502], [9.133, 9.732, 20.974], [0.454, 0.765, 18.327], [9.195, 10.112, 18.86], [2.127, 8.294, 22.504], [7.382, 7.148, 22.083], [7.382, 0.642, 20.493], [3.882, 0.642, 20.491], [2.133, 4.481, 20.981], [5.633, 8.296, 22.51], [9.133, 5.854, 22.451], [5.558, 7.291, 18.823], [3.861, 4.525, 16.868], [0.338, 4.845, 16.783], [5.854, 8.697, 17.104], [1.966, 3.397, 17.078], [7.282, 0.837, 18.38], [2.308, 7.229, 18.376], [7.386, 3.368, 20.686], [3.882, 5.894, 20.496], [0.386, 5.885, 20.498], [7.651, 10.127, 16.899], [0.384, 3.359, 20.689], [3.882, 7.144, 22.082], [5.63, 0.604, 22.448], [2.131, 9.729, 20.972], [4.072, 2.921, 13.566], [0.382, 8.609, 20.679], [2.135, 5.852, 22.452], [5.634, 4.485, 20.977], [4.863, 6.894, 16.564], [3.748, 0.67, 18.087], [5.282, 7.019, 13.754], [5.632, 9.733, 20.978], [9.136, 4.483, 20.98], [7.252, 6.174, 18.504], [10.412, 7.69, 17.513], [9.162, 5.07, 18.784], [4.213, 5.946, 14.893], [5.588, 10.029, 18.755], [2.13, 3.041, 22.509], [7.792, 7.507, 14.587], [3.883, 3.367, 20.692], [0.273, 9.944, 16.77], [2.124, 4.705, 18.794], [3.982, 6.069, 18.341], [7.293, 2.717, 15.732], [9.131, 0.602, 22.446], [3.883, 8.616, 20.693], [0.382, 0.635, 20.494], [8.439, 4.582, 14.562], [8.351, 2.464, 18.193], [7.381, 5.895, 20.498], [7.358, 4.9, 17.007], [1.866, 8.537, 16.934], [9.133, 3.044, 22.506], [5.631, 5.854, 22.451], [2.012, 9.927, 18.733], [7.383, 1.898, 22.075], [0.489, 6.022, 18.404], [7.382, 8.616, 20.692], [2.131, 0.599, 22.445], [3.882, 1.894, 22.077], [9.039, 3.704, 16.813], [7.788, 7.809, 17.568], [2.326, 6.797, 15.626], [8.799, 6.246, 13.875], [5.488, 1.876, 17.882], [1.901, 3.806, 14.992], [3.718, 9.492, 16.928], [1.402, 5.564, 14.586], [5.85, 9.113, 15.198], [5.612, 4.678, 18.816], [2.78, 2.242, 14.49], [9.135, 9.033, 17.33], [3.158, 1.842, 16.238]]}, "structure_after_r2SCAN": {"cell_angstrom": [10.5, 10.5, 28.0], "elements": "O O O O O O Si O O O O Si O Si O O O O O O Si Si O O O Si O O Si Si O O Si O O O Si Si O O O Si O Si O Si O O O O O Si Si Si O O Si Si O Si O Si O Si O O O Si O O O Si O Hf Hf O O Hf O Hf Hf O O Hf O O Hf O O O O O Hf Hf Hf O O O O O O Hf O Hf O O O Hf O Hf O Hf Hf Hf O O Hf O O O O O O Hf O O O O O O O O Hf O O O Hf Hf O O Hf Hf O O Al O O O Al O O Al Al O", "tags": "0111001010010010101010111001010000101100101101000110011100100100110111011222112211222222211111112221222212221112211111212111122211211221212221111111111111", "positions_angstrom": [[5.513, 0.102, 5.803], [9.588, 0.568, 9.976], [10.334, 6.347, 14.065], [6.645, 7.086, 10.311], [1.048, 9.253, 6.566], [4.401, 6.578, 8.691], [4.306, 3.777, 9.912], [0.268, 1.223, 5.762], [5.456, 0.875, 12.723], [9.171, 1.807, 7.748], [7.974, 6.078, 5.634], [5.175, 2.45, 12.523], [6.774, 4.021, 6.612], [9.333, 6.546, 8.375], [8.049, 0.529, 12.165], [2.059, 8.61, 8.88], [8.747, 8.775, 11.054], [5.366, 3.629, 8.694], [9.279, 6.558, 9.959], [2.837, 3.448, 9.254], [5.301, 7.605, 9.599], [8.251, 4.642, 6.412], [4.006, 5.106, 10.885], [8.128, 6.368, 12.252], [6.576, 3.207, 12.962], [6.03, 10.327, 8.817], [4.247, 4.987, 6.649], [6.302, 0.093, 10.36], [10.263, 1.562, 8.9], [2.61, 8.414, 10.417], [8.074, 7.434, 7.821], [4.642, 2.486, 6.395], [9.298, 1.867, 6.128], [9.106, 3.44, 5.69], [0.044, 10.45, 12.292], [2.879, 0.58, 6.302], [6.544, 10.477, 11.952], [2.587, 5.591, 11.558], [4.71, 0.629, 8.276], [7.489, 8.835, 5.707], [2.075, 0.892, 13.585], [4.408, 0.924, 6.686], [2.031, 6.985, 10.966], [1.581, 0.442, 12.116], [7.22, 0.104, 7.763], [6.899, 3.758, 14.422], [5.75, 8.758, 8.58], [9.016, 5.047, 7.802], [2.831, 7.26, 6.746], [1.807, 1.736, 11.139], [2.273, 9.667, 11.379], [1.318, 0.357, 6.682], [1.547, 7.996, 7.473], [1.61, 3.116, 10.312], [2.654, 5.762, 13.207], [1.528, 4.382, 11.331], [7.268, 7.373, 6.387], [4.265, 6.544, 7.069], [6.458, 8.982, 12.528], [5.257, 3.793, 7.081], [1.049, 0.831, 8.219], [6.305, 8.172, 13.917], [5.643, 7.14, 6.427], [7.098, 10.354, 6.152], [4.86, 2.697, 10.973], [4.22, 8.271, 10.6], [0.276, 7.023, 7.755], [9.249, 10.293, 11.349], [5.513, 4.53, 14.909], [0.216, 2.976, 9.529], [8.124, 0.929, 5.49], [8.161, 7.234, 10.933], [1.809, 2.031, 18.337], [0.014, 1.994, 21.857], [0.015, 7.248, 21.855], [5.267, 3.147, 22.279], [-0.053, 2.414, 16.616], [5.321, 3.684, 16.831], [8.768, 8.398, 22.28], [8.765, 9.833, 20.751], [-0.013, 0.95, 18.063], [8.829, 10.1, 18.656], [1.759, 8.396, 22.281], [7.014, 7.25, 21.86], [7.014, 0.744, 20.271], [3.514, 0.744, 20.268], [1.764, 4.582, 20.758], [5.265, 8.398, 22.288], [8.765, 5.956, 22.229], [5.179, 7.423, 18.693], [3.534, 4.669, 16.656], [0.058, 4.919, 16.612], [5.542, 8.797, 16.928], [1.693, 3.5, 16.893], [7.011, 0.914, 18.169], [1.935, 7.367, 18.231], [7.018, 3.47, 20.464], [3.514, 5.995, 20.273], [0.018, 5.987, 20.276], [7.298, 10.179, 16.695], [0.016, 3.461, 20.466], [3.514, 7.246, 21.86], [5.262, 0.706, 22.225], [1.763, 9.831, 20.75], [3.991, 2.937, 13.474], [0.014, 8.711, 20.457], [1.767, 5.954, 22.23], [5.266, 4.587, 20.754], [4.777, 6.889, 16.436], [3.421, 0.76, 17.937], [5.243, 6.969, 13.589], [5.264, 9.835, 20.756], [8.768, 4.585, 20.757], [6.826, 6.249, 18.288], [10.086, 7.766, 17.252], [8.846, 5.121, 18.57], [4.086, 6.008, 14.733], [5.281, 10.129, 18.571], [1.762, 3.143, 22.286], [7.672, 7.586, 14.566], [3.515, 3.469, 20.469], [-0.11, 10.062, 16.57], [1.795, 4.821, 18.588], [3.617, 6.215, 18.126], [7.052, 2.705, 15.697], [8.763, 0.704, 22.224], [3.515, 8.718, 20.471], [0.014, 0.737, 20.272], [8.254, 4.637, 14.625], [8.503, 2.258, 18.124], [7.013, 5.996, 20.276], [7.008, 4.781, 16.992], [1.518, 8.685, 16.785], [8.765, 3.146, 22.284], [5.263, 5.956, 22.228], [1.637, 10.05, 18.5], [7.015, 2.0, 21.853], [0.159, 6.133, 18.196], [7.014, 8.718, 20.469], [1.763, 0.701, 22.222], [3.513, 1.996, 21.854], [8.81, 3.755, 16.734], [7.466, 7.857, 17.412], [2.18, 6.875, 15.545], [8.662, 6.298, 13.866], [5.25, 1.989, 17.857], [1.725, 3.857, 14.817], [3.422, 9.577, 16.776], [1.278, 5.642, 14.468], [5.561, 9.1, 15.01], [5.174, 4.785, 18.628], [2.666, 2.318, 14.374], [8.791, 9.083, 17.1], [3.103, 2.013, 16.146]]}, "run_times": ["melt and quench of 2 cells with the learned potential PET-MAD, 64 runs (154 atoms): 1,910 to 7,190 s each on 4 vCPUs (AMD EPYC, Intel Xeon).", "r²SCAN relaxation, 128 runs (154 atoms): 103 to 840 s each on 16 vCPUs (AMD EPYC, Intel Xeon).", "HSE06 single point, 4 runs (154 atoms): 361 to 595 s each on 16 vCPUs (AMD EPYC)."]}